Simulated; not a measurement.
{"formula": "Rb2Na2IrO4", "space_group": "P2_1/c", "property": "band gap and magnetic moments under pressure", "method": {"name": "r²SCAN, from cells of slightly less and more volume with the shape and atoms relaxed, at 0 K", "program": "dft", "known_error": "In our tests of r²SCAN on nine mostly stiff crystals without moments, the gap's dE/d ln V was on average 1.0 eV from the measured one and its dE/dP 7 meV per GPa, though a soft crystal's error per GPa can be many times that, and those tests say nothing of a magnet's slopes."}, "notes": ["The slopes leave out spin–orbit coupling, which can change them.", "The remaining notes are on the crystal's structure and ground state.", "With spin–orbit coupling a gap in r²SCAN is usually too narrow, so it needn't be nearer the real one than the gap without.", "The magnetic orders were compared without spin–orbit coupling, which is strong on Ir, and can change which is lowest.", "r²SCAN can choose the wrong magnetic order, or give one to a crystal that really has none."], "caution": "Some of these results are doubtful; see the notes after them.", "structure": {"cell": {"a": 6.276, "b": 10.962, "c": 9.789, "beta": 115.68}, "sites": [["Rb", "4e", 0.1472, 0.1325, 0.2723], ["Rb", "4e", 0.1763, 0.6328, 0.0057], ["Na", "4e", 0.0642, 0.1095, 0.9113], ["Na", "4e", 0.4417, 0.6115, 0.4096], ["Ir", "4e", 0.4913, 0.1332, 0.7375], ["O", "4e", 0.2317, 0.0479, 0.746], ["O", "4e", 0.2465, 0.7214, 0.7631], ["O", "4e", 0.2832, 0.2284, 0.5689], ["O", "4e", 0.2915, 0.5445, 0.5869]], "relaxed_in": "r²SCAN", "starting_structure": "a calculated one from the Materials Project"}, "values": {"gap_slope_with_pressure_meV_per_GPa": -14.2, "gap_slope_with_log_volume_eV": 0.68, "least_direct_gap_slope_with_log_volume_eV": 0.66, "log_moment_slope_with_log_volume": 0.07, "hydrostatic_bulk_modulus_GPa": 48.1}, "ground_state": {"method": "r²SCAN", "program": "dft", "energy_above_hull_meV_per_atom": 0, "band_gap_eV": 1.19, "band_gap_with_spin_orbit_eV": 1.09, "magnetic_order": "antiferromagnetic"}, "notes_on_the_results": {"notes": ["With 2% less and more volume (steps of 0.02 in ln V), and the shape and atoms relaxed, in the same magnetic order, the pressure changes by +1.02 and −0.91 GPa, which is a bulk modulus of 48.1 GPa. Each 1% of volume changes a by 0.29%, b by 0.43% and c by 0.28%, and the angles too.", "The r²SCAN gap changes by −14 meV when squeezed and by +13 meV when stretched, so dE/d ln V is 0.68 eV and dE/dP is −14.2 meV per GPa.", "The least direct gap changes by −14 meV when squeezed and by +13 meV when stretched, so its dE/d ln V is 0.66 eV and its dE/dP is −13.6 meV per GPa.", "The integral of the spin density's size, which is 0.35 μB per atom, changes by −0.15% when squeezed and by +0.14% when stretched, so d ln m/d ln V is 0.07.", "A slope of under 1 eV in the volume is within the method's error, so even its sign is unsure.", "The remaining notes are on the crystal's structure and ground state.", "The ground state's band edges weren't searched for again with spin–orbit coupling, so its gap with that may be too wide.", "Without a U, the gap in r²SCAN of a compound with moments on an open d shell can be several times too narrow."]}, "run_times": {"this_property": ["r²SCAN relaxation in a fixed cell, 9 runs (72 atoms, 36 k-points, spin-polarised): from 60 s (3 steps) to 2.0 min (4 steps) on 16 vCPUs (AMD EPYC), summing to 13 min.", "r²SCAN single point with band energies, 3 runs (72 atoms, 36 k-points, bands at 29 k-points, spin-polarised): 80 to 86 s each on 16 vCPUs (AMD EPYC), summing to 4.2 min.", "Together these used 4.6 vCPU-hours."]}}